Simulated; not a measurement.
{"formula": "La2MoO6", "space_group": "I4_1/acd", "property": "point defect", "of": {"defect": "interstitial H"}, "method": {"name": "r²SCAN supercell at one k-point, searched from several starting structures in PBEsol, corrected for its size, and set against HSE06's band edges", "program": "VASP 6.6.1, with our DFT code for the band edges and the permittivity, and pydefect 0.10.1 for the correction", "known_error": "This sort of defect wasn't checked systematically, but donors' levels deeper than 0.1 eV were 0.4 eV from measured ones on average, and anion vacancies' 0.6 eV; formation energies were 0.5 eV off for Schottky and Frenkel pairs, nearly all in halides, and a like calculation of neutral oxygen vacancies was 0.8 eV off."}, "notes": ["Charges from +1 to −1 were calculated, in a supercell of 144 atoms whose images lie 11.6 Å apart. There, at one mean-value k-point, away from Γ, VASP relaxed eleven defect structures with PBEsol, and then, with r²SCAN, the best at each charge that the defect held. A relaxation stops, often at its first step in the second functional, once it is predicted to gain under 4 meV more in the first or 8 meV in the second, and that gain is counted. One that runs out of steps may have up to 50 meV left. The size correction (after Kumagai and Oba) uses a static permittivity of 13.6 to 15.5 by axis.", "Only its likeliest places were calculated, so a lower one may have been missed. Only the nearest neighbours are listed, so longer bonds may be left out. In such a compound of Mo, HSE06's gap may be too wide as well as too narrow, and the levels' depths err with it. The edges' error also passes into the formation energies of charged states, and of those with a shallow or localised carrier.", "The remaining notes are on the crystal's structure and ground state.", "In a wide-gap oxide of Ti, V, Nb, Ta, Mo or W, the gap in r²SCAN is typically 0 to 15% below the measured edge of absorption, by our tests."], "caution": "Some of these results are doubtful; see the notes after them.", "structure": {"origin_choice": 2, "cell": {"a": 5.8, "c": 32.116}, "sites": [["La", "16d", 0, 0.25, 0.0385], ["Mo", "8a", 0, 0.25, 0.375], ["O", "16e", 0.2439, 0, 0.25], ["O", "32g", 0.1667, 0.0816, 0.8398]], "relaxed_in": "r²SCAN", "starting_structure": "a calculated one from the Materials Project"}, "values": {"host_band_gap_eV": 4.0, "stable_charges": [1, 0, -1], "transition_levels": [{"charges": "+1/0", "above_valence_band_eV": 2.99, "below_conduction_band_eV": 1.01, "kind": "electron localised at the defect"}, {"charges": "0/-1", "above_valence_band_eV": null, "below_conduction_band_eV": null}], "formation_energy_with_fermi_level_at_valence_band_top_eV": {"+1": -1.5, "0": 1.49, "-1": 5.2}, "formation_energy_with_fermi_level_in_mid_gap_eV": 0.5, "growth_for_these_energies": {"favours_the_defect": "most", "chemical_potentials_from_elements_at_0_K_eV": {"H": -0.71}, "in_equilibrium_with": ["H₂ gas at 1000 K and 1 bar"]}, "unpaired_electrons": {"+1": 0, "0": 1, "-1": 0}, "capture_of_a_carrier": {"charge_before": 0, "captures": "hole", "zero_phonon_line_eV": 2.99, "relaxation_energy_eV": 0.92, "mean_phonon_energy_meV": 77, "huang_rhys_factor": 12.0, "classical_barrier_to_nonradiative_capture_eV": 1.15, "emission_peak_if_radiative_eV": 2.06, "emission_width_at_300_K_eV": 0.66}}, "ground_state": {"method": "r²SCAN", "program": "our DFT code", "energy_above_hull_meV_per_atom": 0, "magnetic_order": "none"}, "notes_on_the_results": {"notes": ["Aligned by the mean electrostatic potential, HSE06's valence-band top lies 0.62 eV below r²SCAN's, and its conduction-band bottom 0.33 eV above r²SCAN's, whose gap is 3.05 eV with the supercell's settings. Unless it is said below, a deep level stays put while those edges move, so its depth changes by that edge's shift.", "At the level (+1/0) the electron is localised on a single Mo (one with 4 O neighbours). Its energy is taken from the orbital that it fills, in the distorted cell with that orbital empty, since r²SCAN would spread it out, and moves with the conduction-band bottom from r²SCAN to HSE06. The level (0/−1) isn't settled, since if the localised electron comes out too deep, it comes out too near the conduction band. The crossing (+1/−1) doesn't depend on that, and lies 3.35 eV above the valence-band top.", "At a charge of +1, it has 1 O at 1.04 Å. At a charge of −1, it has 1 Mo at 1.74 Å. At a charge of 0 the defect has the localised electron. 68% of its orbital is on one Mo, with 21% in all on three O nearby. The Mo's 4 bonds to O, of 1.78 Å, lengthen by 0.07 Å.", "At a charge of 0 the defect can capture a hole from the valence-band top, which frees 2.99 eV. The atoms then move, by 2.7 amu^½ Å in mass-weighted distance, and give 0.92 eV to phonons, so the emission peaks at 2.06 eV. Of that relaxation, 0.23 eV is the correction for the cell's size, mostly for the ions' polarisation beyond it. The motion and its forces are only those within the cell. By the forces that set off that motion, the phonons' mean energy is 77 meV, and so the Huang–Rhys factor is 12. That makes the band 0.63 eV wide at half its height in the cold, and 0.66 eV at 300 K. The two states' parabolas cross 1.2 eV up, which is the classical barrier to capture without light. Any error in HSE06's gap passes into these energies. Stiff modes rule the phonons' mean energy, so the Huang–Rhys factor is a lower bound. The hole is taken from its band's edge, though by this method it first traps itself in this crystal, by 0.57 eV, which would lower the zero-phonon line by as much. In our tests in GaN, this method's emission peaks were 0.15 to 0.9 eV too low.", "By this method an electron also traps itself in the perfect crystal, by 0.80 eV, so no more than the rest of its depth binds it to the defect.", "These numbers aren't settled, and are only for information. Counted from the valence-band top, the runs put the level (0/−1) at 3.71 eV.", "H₂ is taken as no richer than at 1000 K and 1 bar, and all else is at 0 K. Steam and hydrogen's other gaseous compounds are counted only as solids at 0 K, so in a crystal that hydrogen reduces easily the true formation energy is higher. With the Fermi level less than 1.50 eV above the valence-band top its energy is below zero, so it would form until it had pushed the Fermi level back."]}, "run_times": {"this_property": ["Our DFT code, r²SCAN single point (36 atoms, 25 k-points): 23 s on 4 vCPUs (AMD EPYC).", "Our DFT code, HSE06 single point with band energies (36 atoms, 25 k-points, bands at 3 k-points): 5.9 min on 16 vCPUs (AMD EPYC).", "Our DFT code, r²SCAN single point with band energies (36 atoms, 49 k-points, bands at 4 k-points): 15 s on 16 vCPUs (AMD EPYC).", "Our DFT code, r²SCAN DFPT Γ-point phonons, permittivity and Born charges with their ground state (36 atoms, 25 k-points, further k-points of its own for the field's response): 2.3 min on 16 vCPUs (AMD EPYC).", "pydefect, finite-size charge corrections, 18 runs: 2 to 4 s each on 4 vCPUs, summing to 55 s.", "Its runs, timed or not, include those on the perfect crystal, and any on an element, but not those behind its hull of competing phases."]}}